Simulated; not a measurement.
{"formula": "BiSbTe3", "space_group": "P2/m", "property": "point defect", "of": {"defect": "interstitial Bi"}, "method": {"name": "HSE06 supercell at one k-point, with the atoms relaxed from where r²SCAN+rVV10 left them after a search in PBEsol, and corrected for its size, with r²SCAN+rVV10's changes of energy in a larger supercell of 100 atoms", "program": "VASP 6.6.1, with our DFT code for the band gap and the permittivities, and pydefect 0.10.1 for the correction", "known_error": "This sort of defect wasn't checked systematically, but donors' levels deeper than 0.1 eV were 0.3 eV from measured ones on average, and anion vacancies' 0.5 eV; those tests had no larger supercell and no relaxation in the hybrid."}, "notes": ["The remaining notes are on the crystal's structure and ground state.", "The ground state's two gaps alone don't show whether spin–orbit coupling has inverted the bands.", "Without spin–orbit coupling, the gap in r²SCAN+rVV10 of a compound of Pb, Bi or Po can be far wider than the real one, as it is in PbTe and Bi₂Te₃.", "With spin–orbit coupling a gap in r²SCAN+rVV10 is usually too narrow, unless the bands are inverted, so it needn't be nearer the real one than the gap without."], "caution": "Some of these results are doubtful; see the notes after them.", "values": {"host_band_gap_eV": 0.64, "stable_charges": null, "transition_levels": [{"charges": "+3/+1", "above_valence_band_eV": 0.55, "below_conduction_band_eV": 0.1}, {"charges": "+1/0", "above_valence_band_eV": null, "below_conduction_band_eV": null}]}, "structure": {"cell": {"a": 7.521, "b": 4.338, "c": 10.715, "beta": 103.49}, "sites": [["Bi", "2m", 0.3964, 0, 0.1946], ["Sb", "2n", 0.1015, 0.5, 0.8087], ["Te", "1a", 0, 0, 0], ["Te", "1e", 0.5, 0.5, 0], ["Te", "2m", 0.207, 0, 0.6467], ["Te", "2n", 0.2762, 0.5, 0.3593]], "relaxed_in": "r²SCAN+rVV10", "starting_structure": "an ordered model of a disordered alloy, made by putting other elements into a structure from the Materials Project or the Crystallography Open Database and relaxing it with the learned potential PET-OMat"}, "ground_state": {"method": "r²SCAN+rVV10", "program": "our DFT code", "energy_above_hull_meV_per_atom": 0, "magnetic_order": "none"}, "notes_on_the_results": {"notes": ["Charges from +3 to +1 were calculated, in a supercell of 50 atoms whose images lie 11.5 Å apart. There, at one mean-value k-point, away from Γ, VASP relaxed 26 defect structures with PBEsol, and then, with r²SCAN+rVV10, the best at each charge that the defect held. A relaxation stops, often at its first step in the second functional, once it is predicted to gain under 4 meV more in the first or 8 meV in the second, and that gain is counted. One that runs out of steps may have up to 50 meV left. The size correction (after Kumagai and Oba) uses a static permittivity of 23 to 154 by axis, from our DFT code's perturbation theory with r²SCAN. That functional gives this crystal a direct gap of only 0.49 eV, so the permittivity is a rough one, from a coarse k-mesh that avoids the points of high symmetry.", "VASP then relaxed the perfect cell and three of the defect's structures in HSE06, on the same lattice but without dispersion forces. The perfect cell's atoms moved by up to 0.06 Å, which gained 0.09 eV, and the defect's structures were given the same moves beforehand. The valence-band top is the perfect cell's highest level, moved by r²SCAN's step from its k-point to the true top. The gap of 0.64 eV is HSE06's by our DFT code on r²SCAN's structure, plus the 0.01 eV by which relaxing widened it at the cell's k-point. These values leave out spin–orbit coupling, which narrows the ground state's gap by 0.37 eV.", "The study in r²SCAN has these doubts. No charge more negative than +1 was calculated. The defect may rearrange again to take more carriers, so which of those are stable isn't known. The hybrid started only from its structures, so a level beside a charge of 0 isn't settled here either.", "With r²SCAN+rVV10, VASP also relaxed the states that are stable or nearly so in a larger supercell, of 100 atoms whose images lie 15.1 Å apart, and corrected them likewise. That changed their energies by +0.09 eV at +3, +0.08 eV at +2 and +0.15 eV at +1. HSE06 wasn't run in that cell, and its energies at those charges are given the same changes.", "As the Fermi level rises through the gap, the defect's charge seems to go from +3 to +1, then 0. (+3/+1) lies 0.55 eV above the valence-band top and 0.10 eV below the conduction-band bottom. It takes more than one electron at once, but there the charge +2 lies 0.02 eV higher, so near that a negative U isn't shown. (+1/0) is shallow: no supercell had that charge, and a hydrogen-like model with a calculated band mass of 0.17 free-electron masses binds it by under 0.01 eV. No negative state was found to be stable in the gap.", "Counting from the valence-band top, the study from r²SCAN+rVV10's energies, in HSE06's gap of 0.63 eV on r²SCAN's structure, has (+3/+1) at 0.51 eV; (+1/0) shallow, under 0.01 eV from the conduction-band bottom by a hydrogen-like model. Not all of that study's levels are settled.", "At a charge of +3, it has 6 Te at 3.06 to 3.11 Å and 2 Bi at 3.57 Å. At a charge of +1, it has 1 Sb at 2.99 Å and 5 Te at 3.07 to 3.31 Å, and one Sb atom has moved 2.7 Å away from it.", "The defect's own relaxation in HSE06 gained 0.04 eV at +3, 0.03 eV at +2 and 0.04 eV at +1.", "No run was made at a charge of 0, so a deeper state there isn't ruled out. No run was made at a negative charge, since the search stops where PBEsol shows no level of the defect's own for more electrons, so such a state isn't ruled out.", "Only its likeliest places were calculated, so a lower one may have been missed. At a charge of +1 it has pushed one Sb so far that it may have taken that atom's site, and left that atom as the interstitial. The two may then cost less apart. Only the nearest neighbours are listed, so longer bonds may be left out."]}, "run_times": {"this_property": ["Our DFT code, r²SCAN single point, 2 runs (10 atoms): 9 s (30 k-points) and 19 s (120 k-points) on 4 vCPUs (AMD EPYC).", "Our DFT code, r²SCAN single point with band energies (10 atoms, 72 k-points, bands at 124 k-points): 15 s on 16 vCPUs (AMD EPYC).", "Our DFT code, r²SCAN single point with band energies, 3 runs (10 atoms): from 14 s (70 k-points, bands at 4 k-points) to 20 s (72 k-points, bands at 33 k-points) on 4 vCPUs (AMD EPYC), summing to 49 s.", "Our DFT code, HSE06 single point with band energies (10 atoms, 50 k-points, bands at 7 k-points): 4.8 min on 16 vCPUs (AMD EPYC).", "Our DFT code, r²SCAN DFPT permittivity and Born charges with their ground state (10 atoms, 30 k-points): 2.0 min on 16 vCPUs (AMD EPYC).", "Our DFT code, r²SCAN DFPT Γ-point phonons with their ground state (10 atoms, 30 k-points): 6.3 min on 16 vCPUs (AMD EPYC).", "pydefect, finite-size charge corrections, 35 runs: 2 to 4 s each on 4 vCPUs, summing to 95 s.", "Its runs, timed or not, include those on the perfect crystal, and the semilocal search for the defect's structures."]}}